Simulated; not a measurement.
{"formula": "GaAl3Sb4", "space_group": "P-43m", "property": "vacancy", "of": {"defect": "Ga vacancy", "charge": 0}, "method": {"name": "r²SCAN+rVV10 supercell, relaxed in a fixed cell", "program": "dft", "known_error": "In 25 pure metals the vacancy's energy was 0.3 eV from the measured one on average and up to 1.1 eV off, and five vacancies other than O's in compounds with a gap were 0.2 to 1.1 eV too low; no alloy or metallic compound was checked, and of magnetic compounds only two oxides, whose O vacancies were 0.3 and 0.9 eV too high."}, "notes": ["It is in a supercell of 64 atoms that repeats every 12.3 Å.", "In the compound the chemical potential of Ga is at most its element's, and wherever it is lower, the vacancy costs less by as much.", "Only the neutral defect was calculated, though in a crystal with a gap a charged one may cost less.", "The values leave out spin–orbit coupling.", "The remaining notes are on the crystal's structure and ground state.", "Without spin–orbit coupling, a narrow gap in r²SCAN+rVV10 of a compound of Sb, Te, Hg or Tl can be too wide as well as too narrow.", "With spin–orbit coupling a gap in r²SCAN+rVV10 is usually too narrow, so it needn't be nearer the real one than the gap without."], "caution": "Some of these results are doubtful; see the notes after them.", "values": {"formation_energy_with_its_atom_put_in_its_element_eV": 2.93, "the_same_with_no_atom_moved_eV": 3.2, "element_as": "α-Ga (space group Cmce)", "change_of_net_moment_muB": null}, "structure": {"cell": {"a": 6.146}, "sites": [["Ga", "1a", 0, 0, 0], ["Al", "3c", 0, 0.5, 0.5], ["Sb", "4e", 0.2494, 0.2494, 0.2494]], "relaxed_in": "r²SCAN+rVV10", "starting_structure": "an ordered model of a disordered alloy, made by putting other elements into a structure from the Materials Project or the Crystallography Open Database and relaxing it with the learned potential PET-OMat"}, "ground_state": {"method": "r²SCAN+rVV10", "program": "dft", "energy_above_hull_meV_per_atom": 2, "magnetic_order": "none"}, "notes_on_the_results": {"notes": ["The energy with no atom moved is rough, since it adds the gain by relaxing as found on the relaxation's coarser k-points.", "Relaxing moves the nearest atoms: 4 Sb by 0.25 Å inwards.", "It has no moment in this cell, where both spins share an odd number of electrons equally, though a lone vacancy would have at least one unpaired. The crystal's gap in r²SCAN+rVV10 is 0.77 eV, and the vacancy leaves 3.0 empty states about 0.1 eV above the valence band.", "The final run's finer k-points raised the vacancy's energy by 0.12 eV, which is included. A learned potential (PET-OMat) gave DFT its first guess, and found no other low minimum by pushing the atoms around this vacancy. A further starting structure for DFT had a new bond between two of the vacancy's anions. That gave no clearly lower form."]}, "run_times": {"this_property": ["The learned potential PET-OMat, relaxations of a supercell with a vacancy (63 atoms, 1 defect position): 17 s on 16 vCPUs (Intel Xeon).", "r²SCAN+rVV10 relaxation in a fixed cell, 3 runs (2×2×2 k-mesh): from 24 s (64 atoms, 4 steps) to 84 s (63 atoms, 7 steps) on 16 vCPUs (AMD EPYC), summing to 2.3 min.", "r²SCAN+rVV10 single point, 6 runs (63 atoms): from 21 s (2×2×2 k-mesh) to 2.9 min (2×2×2 k-mesh, spin-polarised) on 16 vCPUs (AMD EPYC), summing to 8.6 min.", "r²SCAN+rVV10 single point, 2 runs (8 atoms): 8 s (4×4×4 k-mesh) and 10 s (6×6×6 k-mesh) on 4 vCPUs (AMD EPYC).", "Together these used 3.0 vCPU-hours.", "Its runs, timed or not, include those on the perfect crystal, but not any shared ones behind its element's energy."]}}